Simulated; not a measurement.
{"formula": "MgCd4O5", "space_group": "I-4", "property": "vacancy", "of": {"defect": "O vacancy", "site": ["O", "2c", 0, 0.5, 0.25], "charge": 0}, "method": {"name": "r²SCAN supercell, relaxed in a fixed cell", "program": "dft", "known_error": "In 25 pure metals the vacancy's energy was 0.3 eV from the measured one on average and up to 1.1 eV off, and O's in twelve oxides 0.8 eV and up to 1.9; no alloy or metallic compound was checked, and of magnetic compounds only two oxides, whose O vacancies were 0.3 and 0.9 eV too high."}, "notes": ["It is in a supercell of 80 atoms that repeats every 11.1 Å.", "In the compound the chemical potential of O is at most its element's, and wherever it is lower, the vacancy costs less by as much.", "Only the neutral defect was calculated, though in a crystal with a gap a charged one may cost less.", "An element's sites are numbered in the order in which the structure lists them.", "The remaining notes are on the crystal's structure and ground state.", "Another structure of this formula, one from Alexandria in space group I4/m, lies 56 meV per atom below the crystal.", "The gap of an oxide of Zn, Cd, In or tetravalent Sn in r²SCAN is often half the real one."], "values": {"formation_energy_with_its_atom_put_in_its_element_eV": 2.46, "the_same_with_no_atom_moved_eV": 2.57, "element_as": "O₂ molecules", "change_of_net_moment_muB": 0.0}, "structure": {"cell": {"a": 7.83, "c": 4.981}, "sites": [["Mg", "2a", 0, 0, 0], ["Cd", "8g", 0.1029, 0.2948, 0.5019], ["O", "2c", 0, 0.5, 0.25], ["O", "8g", 0.0898, 0.8146, 0.7725]], "relaxed_in": "r²SCAN", "starting_structure": "a calculated one, made by putting other elements into a structure from the Materials Project or the Crystallography Open Database and relaxing it with the learned potential PET-OMat"}, "ground_state": {"method": "r²SCAN", "program": "dft", "energy_above_hull_meV_per_atom": 102, "magnetic_order": "none"}, "notes_on_the_results": {"notes": ["Of the sites that DFT relaxed, the cheapest is O1. In the unrelaxed cell, electrons or holes crowd the bands, for which our own rough estimate has taken 0.34 eV off. Without such corrections, relaxing gains 0.45 eV.", "Relaxing moves the nearest atoms: 4 Cd by 0.28 Å inwards. The distances that shorten by 0.4 Å or more, to under 3.6 Å, are 6 Cd–Cd from 3.58 to 3.12 Å.", "The crystal's gap in r²SCAN is 0.68 eV, and the vacancy leaves 2.0 electrons in it, about 0.3 eV above the valence band.", "A learned potential (PET-OMat) gave DFT its first guesses, and found no other low minimum by pushing the atoms around this vacancy. Also relaxed: O2, 0.63 eV higher (its largest move is Cd's 0.29 Å, its shortest new contact is Cd–Cd at 2.97 Å and its highest filled level lies about 0.4 eV above the valence band)."]}, "run_times": {"this_property": ["The learned potential PET-OMat, relaxations of a supercell with a vacancy (79 atoms, 2 defect positions): 47 s on 16 vCPUs (AMD EPYC).", "r²SCAN relaxation in a fixed cell, 3 runs (2×2×2 k-mesh, 4 steps): from 25 s (80 atoms) to 66 s (79 atoms) on 16 vCPUs (Intel Xeon), summing to 2.0 min.", "r²SCAN single point, 5 runs (79 atoms): from 15 s to 2.0 min (both of those: 2×2×2 k-mesh, spin-polarised) on 16 vCPUs, summing to 6.2 min.", "r²SCAN single point, 3 runs: from 15 s (10 atoms, 64 k-points) to 2.5 min (79 atoms, 2×2×2 k-mesh) on 4 vCPUs (Intel Xeon), summing to 4.2 min.", "Together these used 2.7 vCPU-hours.", "Its runs, timed or not, include those on the perfect crystal, but not any shared ones behind its element's energy."]}}